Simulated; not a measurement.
{"formula": "PbTe0.257S0.743", "space_group": "Fm-3m", "property": "random alloy", "of": {"alloy": "PbTe1-xSx", "x": 0.743}, "method": {"name": "r²SCAN+rVV10 on a special quasirandom cell of 70 atoms, at 0 K and without the entropy of mixing; the gap is HSE06's without spin–orbit coupling, self-consistent on one k-point, plus what a dense mesh adds in the end members, and with degenerate band edges averaged", "program": "The DFT code, and icet 4.0 for the arrangement", "known_error": "In our tests on 56 compounds of Tl, Pb or Bi, HSE06 without spin–orbit coupling missed the measured gap by 0.5 eV on average, and was usually too wide; in 15 alloys, mostly of tetrahedral semiconductors, its bowing was 0.2 eV off on average."}, "notes": ["The distances are means over each shared site's 6 nearest atoms.", "Our list of phases has no other structure of this formula, so none was compared."], "values": {"band_gap_eV": 0.95, "band_gap_with_spin_orbit_eV": null, "gap_type": "direct", "valence_top_at": "L", "conduction_bottom_at": "L", "bowing_at_this_x_eV": -0.29, "end_members_gaps_in_this_structure_eV": {"PbTe": 1.15, "PbS": 0.8}, "mixing_energy_meV_per_atom": 30.8, "interaction_parameter_eV_per_shared_site": 0.323, "formation_energy_eV_per_atom": -0.594, "density_g_per_cm3": 7.74, "volume_Å3_per_atom": 28.3, "volume_above_vegards_law_percent": 0.6, "mean_nearest_neighbour_distances_Å": {"Pb–Te": 3.18, "Pb–S": 3.01}}, "structure": {"cell": {"a": 6.095}, "sites": [["Pb", "4a", 0, 0, 0], [{"Te": 0.257, "S": 0.743}, "4b", 0.5, 0.5, 0.5]], "relaxed_in": "r²SCAN+rVV10", "starting_structure": "one between the relaxed PbTe and PbS, both begun in the structure of PbTe, which is a measured one from the Crystallography Open Database"}, "ground_state": {"method": "r²SCAN+rVV10", "program": "dft", "energy_above_hull_meV_per_atom": 31}, "notes_on_the_results": {"notes": ["The gap with spin–orbit coupling has no value, since the coupling may have inverted r²SCAN+rVV10's bands, whose gap is 0.75 eV without it. Taken as it stands, the coupling's change of −0.50 eV would give 0.45 eV.", "The structure is the supercell's average, in PbTe's symmetry, and the atoms lie up to 0.36 Å from its sites. A learned potential took the relaxation's first steps, and DFT finished it.", "The formation energy is relative to fcc Pb, orthorhombic S₈ and trigonal Te."]}, "run_times": {"this_property": ["r²SCAN+rVV10 single point, 6 runs (2 atoms): from 3 s (6×6×6 k-mesh, spin-polarised) to 8 s (8×8×8 k-mesh) on 4 vCPUs, summing to 31 s.", "r²SCAN+rVV10 relaxation, 3 runs (2 atoms): from 7 s (9×9×9 k-mesh, 4 steps) to 14 s (7×7×7 k-mesh, 5 steps) on 4 vCPUs (Intel Xeon), summing to 31 s.", "r²SCAN+rVV10 relaxation (70 atoms, 2×2×2 k-mesh, 8 steps): 9.8 min on 16 vCPUs (AMD EPYC).", "r²SCAN+rVV10 single point with band energies, 6 runs (2 atoms): from 2 s (5×5×5 k-mesh, bands at 47 k-points) to 8 s (5×5×5 k-mesh, bands at 13 k-points) on 4 vCPUs, summing to 21 s.", "r²SCAN+rVV10 single point with band energies (70 atoms, 1 k-point, bands at 4 k-points): 75 s on 16 vCPUs (AMD EPYC).", "r²SCAN+rVV10+SOC single point with band energies, 4 runs (2 atoms): from 7 s (35 k-points, bands at 2 k-points) to 38 s (5×5×5 k-mesh, with a search for the band edges) on 4 vCPUs (Intel Xeon), summing to 72 s.", "r²SCAN+rVV10+SOC single point with band energies (70 atoms, 1 k-point, bands at 1 k-point): 24 min on 16 vCPUs (Intel Xeon).", "The learned potential PET-MAD, first guess at the structure, which DFT may not use (2 atoms): 9 s on 4 vCPUs (Intel Xeon).", "The learned potential PET-MAD, relaxations of the shaken end members, with the choice of their supercell (70 atoms): 23 s on 4 vCPUs (Intel Xeon).", "HSE06 single point with band energies, 4 runs (2 atoms, bands at 2 k-points): from 5 s to 11 s (both of those: 35 k-points) on 16 vCPUs, summing to 37 s.", "icet and the learned potential PET-MAD, search for a special quasirandom structure, and its relaxation to start DFT from (70 atoms): 30 s on 4 vCPUs (AMD EPYC).", "HSE06 single point with unfolded bands (70 atoms, 1 k-point, bands at 1 k-point): 10 min on 16 vCPUs (Intel Xeon).", "Together these used 12 vCPU-hours.", "Of these, the runs added for a random alloy's supercell used 12 vCPU-hours.", "Its runs, timed or not, include those on its pure end members."]}}